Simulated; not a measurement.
{"formula": "Na2SrNp2O7", "space_group": "I4/mmm", "property": "refractive index and optical absorption", "method": {"name": "r²SCAN by independent particles, moved to HSE06's gap, without excitons, local fields, phonons or spin–orbit coupling", "program": "dft", "known_error": "In our test on PbTe, whose gap spin–orbit coupling nearly closes, this method falsely made it a solar cell of 28% efficiency."}, "notes": ["Spin–orbit coupling, which is left out, splits a partly filled f shell, and may change the gap and this spectrum markedly.", "The onsets share the error of HSE06's gap. We have no test on such magnets, and in our tests on four magnetic dioxides of actinides HSE06 missed the measured gap by 0.3 eV on average.", "The remaining notes are on the crystal's structure and ground state.", "A partly filled 5f shell has several states in r²SCAN, and a calculation can end in one that is up to 0.1 eV per atom above the lowest, with another gap and another ranking of the magnetic orders.", "The ground state's moments on neptunium are the spins alone, without the orbital moments that spin–orbit coupling brings. The real moments on neptunium, and their order, may be quite different, or they may vanish.", "r²SCAN puts the filled 5f levels of neptunium too high and the empty ones too low, so the real gap may be much wider than r²SCAN's, as it was by 1.5 to 2 eV in our tests of three dioxides.", "With spin–orbit coupling a gap in r²SCAN is usually too narrow, so it needn't be nearer the real one than the gap without.", "r²SCAN can choose the wrong magnetic order, or give one to a crystal that really has none."], "caution": "Some of these results are doubtful; see the notes after them.", "values": {"refractive_index_at_long_wavelengths": 1.98, "electronic_permittivity": 3.93, "refractive_index_at_589_nm": 2.06, "refractive_index_at_589_nm_by_polarisation": {"across c": 2.07, "along c": 2.03}, "birefringence_at_long_wavelengths": 0.034, "birefringence_at_589_nm": 0.063, "abbe_number": null, "onset_of_direct_absorption_at_1_per_μm_eV": 2.99, "onset_above_band_gap_eV": 0.45, "onset_of_direct_absorption_at_10_per_μm_eV": 3.27, "direct_absorption_at_589_nm_per_μm": 0, "efficiency_of_an_ideal_solar_cell_0.5_μm_thick_by_direct_absorption_percent": 3.8}, "structure": {"cell": {"a": 4.33, "c": 19.683}, "sites": [["Na", "4d", 0, 0.5, 0.25], ["Sr", "2a", 0, 0, 0], ["Np", "4e", 0, 0, 0.3929], ["O", "2b", 0, 0, 0.5], ["O", "4e", 0, 0, 0.2912], ["O", "8g", 0, 0.5, 0.0936]], "relaxed_in": "r²SCAN", "starting_structure": "a calculated one from the Alexandria database"}, "ground_state": {"method": "r²SCAN", "program": "dft", "energy_above_hull_meV_per_atom": 90, "magnetic_order": "antiferromagnetic"}, "notes_on_the_results": {"notes": ["Spin–orbit coupling takes much of r²SCAN's gap, so this spectrum, which lacks it, may be far from the real one.", "Every transition is moved up by 2.13 eV, which makes the least direct gap 2.99 eV, as in HSE06. The band gap in HSE06 is 2.54 eV, and without phonons nothing is absorbed between the two.", "The transition across r²SCAN's least direct gap, at Γ, is weak: its Kane energy 2|p|²/m is 0.04 eV, as a mean over polarisations (0.06 across c and 0.00 along c). No transition at that point up to 3.0 eV higher has a mean Kane energy of 1 eV.", "Some polarisation reaches 1 per μm at 2.99 eV, and at 3.56 eV all of them do, a spread of 0.57 eV. By axis, it is first reached at 2.99 eV across c and 3.21 eV along c.", "Up to 10 eV, the mean ε₂, smoothed by 0.1 eV, has peaks of 1.4 at 3.4 eV, 1.3 at 4.3 eV, 4.1 at 8.3 eV and 4.2 at 8.8 eV.", "The mean index rises by 0.0774 from 656 to 486 nm, for an Abbe number of 13.7, which doesn't count, since with phonons the crystal would absorb some of that light across its indirect gap.", "Sunlight (AM1.5G) offers 5.7 mA/cm² above the band gap of 2.54 eV, of which a film 500 nm thick on a mirror, with no reflection at its front, absorbs 1.9 by direct transitions. With only the radiative loss of a perfect absorber with that gap, a film's efficiency would be 3.8%. With so indirect a gap a real film also absorbs with a phonon's help, as silicon does, and could be far more efficient. That is as uncertain as the absorption near the edge.", "The shift exceeds the gap that it corrects, so the strength of the absorption near the edge is uncertain. Where that absorption is strong, the index is uncertain too, even at long wavelengths. In a magnet one shift for all transitions is crude, and those within an ion's own shell, which colour many such crystals, are missing. Its magnetic order, with its orbitals, has less symmetry than the given structure, and so adds to any difference between polarisations. Domains, or warmth, would average that part out. With Np, spin–orbit coupling could lower the edge by anything from almost nothing to about 1.2 eV, and no value from this spectrum is corrected for that. If p, d or f levels of Np form a band edge, spin–orbit coupling mixes them, which can brighten a weak or forbidden transition, though not one that parity forbids, and can shrink the spread between polarisations. r²SCAN misplaces the f levels of Np, so the transitions from or to them are unreliable.", "The order of its spins splits polarisations that the given structure makes alike, so the spread of the onsets is unsure, and the birefringence may owe something to that order.", "The remaining notes are on the crystal's structure and ground state.", "A distortion to a lower symmetry strains the crystal by up to 0.8% and shifts atoms by up to 0.03 Å, which is averaged out in the structure that is given."]}, "run_times": {"this_property": ["HSE06 single point with band energies, 2 runs (12 atoms, 45 k-points, bands at 6 k-points, spin-polarised): 4.1 to 6.6 min each on 16 vCPUs (Intel Xeon).", "PBEsol+U single point, 2 runs (12 atoms, 20 k-points, spin-polarised): 29 to 42 s each on 4 vCPUs (Intel Xeon).", "PBEsol+U search for the lowest filling of the orbitals (12 atoms, 20 k-points, spin-polarised, light settings): 84 s on 4 vCPUs (Intel Xeon).", "r²SCAN single point with independent-particle optics, 2 runs (12 atoms, 200 k-points, spin-polarised): 1.9 min (1 k-point for the optics, 46 empty bands) and 5.8 min (68 empty bands, k·p interpolation between the k-points) on 16 vCPUs (Intel Xeon).", "Together these used 5.1 vCPU-hours."]}}